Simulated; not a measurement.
{"formula": "Hf12Al3Sn", "space_group": "P4/mmm", "property": "Mössbauer parameters", "of": {"nucleus": "119Sn"}, "method": {"name": "r²SCAN", "program": "dft", "known_error": "In our tests its isomer shifts missed 27 measured ones by 0.12 mm/s on average, and its splittings were typically a quarter off, and too large for tin(II)."}, "notes": ["The parameters are for atoms at rest. Velocities are for the γ ray of 23.87 keV. The splitting has the sign of eQVzz, for the excited level's tabulated quadrupole moment Q of −132 mb (Stone, IAEA, INDC(NDS)-0833, 2021).", "The isomer shift is against CaSnO₃ or SnO₂, from the density at the nucleus by a straight line that is fitted to the measured shifts of 27 sites. How well it ranks similar crystals hasn't been tested.", "Spin–orbit coupling is left out, which can move the gradients at and beside Hf and Sn. In our tests it moved some heavy elements' by next to nothing, and Bi's in Bi₂Se₃ by over half."], "values": {"sites": {"Sn": {"isomer_shift_mm_per_s": 1.4, "quadrupole_splitting_mm_per_s": 0.03, "Vzz_1e21_V_per_m2": -0.32, "asymmetry": 0, "Vzz_axis": "along c"}}}, "structure": {"cell": {"a": 4.322, "c": 17.548}, "sites": [["Hf", "1a", 0, 0, 0], ["Hf", "1b", 0, 0, 0.5], ["Hf", "2g", 0, 0, 0.2455], ["Hf", "4i", 0, 0.5, 0.1229], ["Hf", "4i", 0, 0.5, 0.3681], ["Al", "1c", 0.5, 0.5, 0], ["Al", "2h", 0.5, 0.5, 0.2473], ["Sn", "1d", 0.5, 0.5, 0.5]], "relaxed_in": "r²SCAN", "starting_structure": "a calculated one from the Alexandria database"}, "ground_state": {"method": "r²SCAN", "program": "dft", "energy_above_hull_meV_per_atom": 25, "magnetic_order": "none"}, "notes_on_the_results": {"notes": ["By Löwdin's projections, Sn's valence shell holds 1.23 s and 3.15 p electrons, of which the p orbital along the axis of Vzz holds 1.07 electrons, and the two across it 1.04 each on average. These counts move charge from anions to cations, so they compare only between sites with like neighbours, and to about 0.03 electron. In our tests an imbalance of under 0.2 electron followed the gradient poorly. In a few test crystals an s electron was worth about +3.6 mm/s of shift, and a p electron −0.4."]}, "run_times": {"this_property": ["r²SCAN single point with electric field gradients (16 atoms, 576 k-points): 29 s on 16 vCPUs (Intel Xeon).", "r²SCAN single point with electric field gradients (16 atoms, 256 k-points): 71 s on 4 vCPUs (Intel Xeon).", "r²SCAN single point (16 atoms, 676 k-points): 58 s on 16 vCPUs (Intel Xeon).", "Together these used 28 vCPU-minutes."]}}